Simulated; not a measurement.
{"formula": "Mg2CdS3", "space_group": "Fdd2", "property": "point defect", "of": {"defect": "Li on Mg's site", "site": ["Mg", "8a", 0, 0, 0.4994]}, "method": {"name": "HSE06 supercell at one k-point, with the atoms held where r²SCAN left them after a search in PBEsol, and corrected for its size", "program": "VASP 6.6.1, with our DFT code for the band gap and the permittivities, and pydefect 0.10.1 for the correction", "known_error": "Only two deep acceptors' levels were checked, which were 0.06 and 0.13 eV deeper than measured; it binds localised holes less deeply than our study in r²SCAN, by up to 2 eV in the widest gaps."}, "notes": ["This Li has no valence electron left to give once the defect's charge is −1, so at +1 the further holes are on the host's atoms. Only the nearest neighbours are listed, so longer bonds may be left out.", "The remaining notes are on the crystal's structure and ground state.", "The gap in r²SCAN is typically 20 to 30% too narrow, by our tests."], "caution": "Some of these results are doubtful; see the notes after them.", "structure": {"cell": {"a": 8.102, "b": 24.308, "c": 11.464}, "sites": [["Mg", "8a", 0, 0, 0], ["Mg", "8a", 0, 0, 0.4994], ["Mg", "16b", 0.0008, 0.166, 0.4989], ["Cd", "16b", 0.0007, 0.3319, 0.4992], ["S", "16b", 0.0003, 0.2464, 0.3703], ["S", "16b", 0.0077, 0.0814, 0.8751], ["S", "16b", 0.0073, 0.4171, 0.8775]], "relaxed_in": "r²SCAN", "starting_structure": "a calculated one from the Alexandria database"}, "values": {"host_band_gap_eV": 3.57, "stable_charges": null, "transition_levels": [{"charges": "+1/-1", "above_valence_band_eV": null, "below_conduction_band_eV": null}]}, "ground_state": {"method": "r²SCAN", "program": "our DFT code", "energy_above_hull_meV_per_atom": 21, "magnetic_order": "none"}, "notes_on_the_results": {"notes": ["Charges from +3 to −1 were calculated, in a supercell of 72 atoms whose images lie 11.5 Å apart. There, at one mean-value k-point, away from Γ, VASP relaxed 17 defect structures with PBEsol, and then, with r²SCAN, the best at each charge that the defect held. A relaxation stops, often at its first step in the second functional, once it is predicted to gain under 4 meV more in the first or 8 meV in the second, and that gain is counted. One that runs out of steps may have up to 50 meV left. The size correction (after Kumagai and Oba) uses a static permittivity of 7.0 to 7.1 by axis. Of three sites it is on the one that is lowest at a charge of −1, by 0.01 and 0.01 eV in PBEsol. Its other charges were started only there, and on another site its levels may differ.", "VASP then ran HSE06 on three of the defect's structures and on the perfect cell, with the atoms held. Those are the states that were stable in r²SCAN or might become so, and the hybrid hasn't tested any other charge. The valence-band top is the perfect cell's highest level, moved by r²SCAN's step from its k-point to the true top, and the gap of 3.6 eV is HSE06's by our DFT code.", "As the Fermi level rises through the gap, the defect's charge seems to go from +1 to −1. (+1/−1) isn't settled: at a charge of 0, the study in r²SCAN, with self-interaction taken out, traps its hole, and the hybrid binds it less than that study does, and by under 0.6 eV if at all, on a structure from that study. Whatever that state's energy, the charges +1 and −1 cross 0.82 eV above the valence-band top and 2.76 eV below the conduction-band bottom, so the acceptor level is at least that deep. The charge of +1 may not be stable at all, since the state at a charge of 0 may lie lower.", "Counting from the valence-band top, the study from r²SCAN's energies, in the same gap, has (+1/0) unsettled at 0.37 eV; (0/−1) at 1.01 eV. That study's energy at a charge of 0 isn't plain r²SCAN's, whose self-interaction tends to spread a carrier. The trapped hole's energy is taken from its orbital, as calculated in the same structure without that carrier.", "At a charge of −1, it has 4 S at 2.44 Å, where Mg had 4 S at 2.46 Å. At a charge of +1, it has 4 S at 2.32 to 2.46 Å, where Mg had 4 S at 2.46 Å, and lies 0.4 Å off the site, and 2 S atoms have moved 0.9 to 1.1 Å off their sites, and two S have formed a bond of 2.12 Å.", "With self-interaction taken out, the study in r²SCAN traps a hole 1.01 eV from the valence-band top, at a charge of 0. Methods can differ by half an eV or more on such a carrier, even on one structure.", "These further numbers aren't settled. A state at a charge of 0 isn't counted, since a carrier is bound less than in r²SCAN with its self-interaction taken out. If it is counted, then by HSE06's own states, at +1, 0 and −1, the metastable (0/−1) lies 0.50 eV above the valence-band top.", "HSE06 often makes so wide a gap too narrow, by a few tenths of an eV or, in the widest, by over 2 eV, so levels may lie further from one edge or both than is given, and one just inside the true gap may be missed."]}, "run_times": {"this_property": ["Our DFT code, r²SCAN single point (24 atoms, 25 k-points): 18 s on 4 vCPUs (Intel Xeon 6975P-C).", "Our DFT code, HSE06 single point (24 atoms, 15 k-points): 1.9 min on 16 vCPUs (Intel Xeon).", "Our DFT code, r²SCAN single point with band energies (24 atoms, 32 k-points, bands at 4 k-points): 29 s on 4 vCPUs (Intel Xeon 6975P-C).", "Our DFT code, r²SCAN DFPT Γ-point phonons, permittivity and Born charges with their ground state (24 atoms, 25 k-points, further k-points of its own for the field's response): 98 s on 16 vCPUs (AMD EPYC).", "pydefect, finite-size charge corrections, 23 runs: 2 to 3 s each on 4 vCPUs (AMD EPYC), summing to 55 s.", "Its runs, timed or not, include those on the perfect crystal, and the semilocal search for the defect's structures."]}}